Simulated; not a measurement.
{"formula": "SrNiAlSi2", "space_group": "I-4m2", "property": "electric field gradients and quadrupole couplings", "method": {"name": "r²SCAN", "program": "our DFT code", "known_error": "In our tests on 74 crystals, 83 quadrupole couplings of various elements lay typically 10% from the measured ones, and within 25% four times in five, though small ones can be far off."}, "notes": ["The gradients are for atoms at rest. Vzz is the tensor's principal value of largest size. A coupling is the size of eQVzz/h, for the isotope's tabulated quadrupole moment Q (Stone, IAEA, INDC(NDS)-0833, 2021).", "The gradient at Ni is less sure than the known error says. In our repeats of gradients over 0.3 × 10²¹ V/m² that passed our other checks, our DFT code's and VASP's sizes differed by over a quarter at 17 of 48 sites of Ni and 12 of 44 of Ir, against 4% of all others."], "caution": "Some of these results are doubtful; see the notes after them.", "structure": {"cell": {"a": 4.104, "c": 10.445}, "sites": [["Sr", "2a", 0, 0, 0], ["Ni", "2c", 0, 0.5, 0.25], ["Al", "2d", 0, 0.5, 0.75], ["Si", "4e", 0, 0, 0.3799]], "relaxed_in": "r²SCAN", "starting_structure": "a calculated one from the Alexandria database"}, "values": {"sites": {"Sr": {"Vzz_1e21_V_per_m2": 0.32, "asymmetry": 0.0, "isotope": "87Sr", "quadrupole_coupling_size_MHz": 2.4, "highest_NQR_line_MHz": 0.399}, "Ni": {"Vzz_1e21_V_per_m2": -0.41, "asymmetry": 0.0, "isotope": "61Ni", "quadrupole_coupling_size_MHz": 1.6, "highest_NQR_line_MHz": 0.798}, "Al": {"Vzz_1e21_V_per_m2": -1.14, "asymmetry": 0.0, "Vzz_axis": "along c", "isotope": "27Al", "quadrupole_coupling_size_MHz": 4.06, "highest_NQR_line_MHz": 1.22}, "Si": {"Vzz_1e21_V_per_m2": 2.48, "asymmetry": 0.01}}}, "ground_state": {"method": "r²SCAN", "program": "our DFT code", "energy_above_hull_meV_per_atom": 64, "magnetic_order": "none"}, "notes_on_the_results": {"notes": ["By Löwdin's projections, Al's p orbital along the axis of Vzz holds 0.75 electrons, and the two across it 0.72 each on average. These counts move charge from anions to cations, so they compare only between sites with like neighbours, and to about 0.03 electron. In our tests an imbalance of under 0.2 electron followed the gradient poorly.", "At Sr, Ni and Si, a coarser mesh of k-points may change the gradient by up to a quarter, or by 0.04 × 10²¹ V/m² where it is small."]}, "run_times": {"this_property": ["Our DFT code, r²SCAN single point with electric field gradients, 2 runs (5 atoms): 19 s (2,048 k-points) and 33 s (4,608 k-points) on 4 vCPUs (AMD EPYC).", "Our DFT code, r²SCAN single point (5 atoms, 972 k-points): 15 s on 4 vCPUs (AMD EPYC).", "Together these used 4.5 vCPU-minutes."]}}